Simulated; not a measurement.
{"what": "Modifying a surface, as before an etch: NH₂ replaced by F, on AlN(10-10), with one NH₂ on each top Al and one H on each top N", "coverage": "4 exchanges in the cell, which is 4.3 per nm², or 2/3 for each (1×1) cell of the unreconstructed face", "series": "The coverage changes, through 1, 2, 4 and 6 in the cell.", "method": "Plane-wave PAW DFT in our DFT code, with a smooth cutoff centred on 570 eV, a Γ-centred 2×2 mesh, a dipole correction, and Gaussian smearing of 0.02 eV, extrapolated to zero. Slabs and gases were relaxed in r²SCAN+rVV10. RPBE, rev-vdW-DF2 and HSE06 are single points on the r²SCAN+rVV10 structures and lattice, and of those only rev-vdW-DF2 has dispersion. The cell keeps the untreated lattice, so a modified layer can be strained. Energies have no zero-point, thermal or spin–orbit terms, and none is a barrier. Each slab's energy had a search for lower electronic states, spin-polarised ones included (a lighter one in HSE06). Each gas is the lowest of a few shapes, in each functional's own lowest spin, which needn't be the measured ground state.", "starting_surface": "Al₄₈H₃₆N₆₀, over 92.6 Å². The slab was cut from the bulk crystal, with 4 bilayers and the same ending on its back. That and the lowest 2 bilayers are held. The best arrangements from annealing with the learned potential PET-MAD-S were at most 0.01 eV lower in DFT.", "search": "Basin hopping with short anneals, on the learned potentials PET-MAD-XS and PET-MAD-S (1.6), which have no spin, tried 6,471 structures, with the added atoms on the surface, in its bonds and beneath it. The lowest structures on like materials, at a lower coverage (repeated at other sites) and with other added elements were also tried here, first on a learned potential. The surface's own atoms could move, but none was added or lost beyond the exchange, which fixes only the net composition. A structure didn't count if a molecule had come off (but for a hydride that hydrogen bonds hold), if two like added atoms had bonded, if one lay among the held atoms, or if it stood over 6 Å above the starting top. DFT calculated 16 of them and relaxed 7, with PET-MAD-S choosing the optimiser's steps. The lowest in this cell needn't be the real surface's form, nor one that it can reach.", "known_errors": "This surface's values haven't been checked against measurements. On elemental metals, r²SCAN+rVV10 overbound 14 measured adatoms by a mean 12% of their bonds (0.41 eV), and RPBE erred by 5%. Against nine measured enthalpies of reactions among main-group gases, the bare electronic energies were off by a mean 2% (0.16 eV) in r²SCAN+rVV10, 8% in RPBE, 5% in rev-vdW-DF2 and 2% in HSE06. Against four of tungsten's fluorides, which also lack spin–orbit coupling, r²SCAN+rVV10 overbound by a mean 7% (0.9 eV). Removal energies haven't been checked against measurements, and aren't etch rates. They can jump by several eV between coverages, with how well the hole heals. Of about 1,600 whose remaining atoms another calculation also reached, a fifth were over 10% lower with the rest in its lowest known form. RPBE's removal energies can be far below the others'. In one test each on Si, TiN and HfO₂, relaxing the slabs in RPBE at its own volume raised them by 1, 5 and 19% (up to 0.65 eV), which closed under a fifth of that difference. A second search, twice as hard and from another seed, ended over 0.05 eV a cell above or below the first in 3 of 78 plain overlayers, and in 33 of 76 rebuilt layers. Those 33 differed by a median 3% of the mean reaction energy (0.04 eV), and four by over 10%. On the same structures and one k-point, VASP differed from our DFT code by a mean 0.7% in both 173 reaction energies (0.01 eV) and 100 removal energies (0.03 eV).", "lowest_structure_in_r²SCAN+rVV10": "The added atoms lie on the surface, and break none of its back bonds.", "reaction_energies_eV (negative is downhill)": [{"reaction": "NH₂(surface) + HF(g) → F(surface) + NH₃(g)", "mean_from_the_starting_surface": {"r²SCAN+rVV10": -1.36, "RPBE": -1.46, "rev-vdW-DF2": -1.29, "HSE06": -1.38}, "methods_on_its_sign": "they agree", "mean_from_2_to_4_in_the_cell": {"r²SCAN+rVV10": -1.26, "RPBE": -1.35, "rev-vdW-DF2": -1.19, "HSE06": -1.28}}, {"reaction": "NH₂(surface) + 1/2 F₂(g) → F(surface) + 1/2 N₂(g) + H₂(g)", "mean_from_the_starting_surface": {"r²SCAN+rVV10": -3.17, "RPBE": -3.35, "rev-vdW-DF2": -3.16, "HSE06": -3.18}, "methods_on_its_sign": "they agree"}], "taking_off_an_atom": {"about": "The energy to take one atom of the surface into the gas, alone or with ligands from within 5 Å. PET-MAD-S ranked up to 12 unlike atoms that have enough within that reach, mostly with only their own and the nearest others, and DFT relaxed what the easiest of those left behind. That had no further search, so each value is an upper bound on its reaction's energy in this cell. A lone atom was taken from a modified site. Bonds and moves are net changes, since a like atom can drop into the hole. Only these products were tried.", "from_this_surface": [{"leaves_as": "AlF₃(g)", "its_unpaired_electrons_in_r²SCAN+rVV10": 0, "energy_eV": {"r²SCAN+rVV10": 7.81, "RPBE": 6.06, "rev-vdW-DF2": 7.18, "HSE06": 7.17}, "methods_on_the_sign": "they agree", "bonds_cut": {"Al–N": 3, "Al–F": 2}, "net_bonds_gained_by_the_rest": {"Al–N": 1}, "its_ligands": "It had 1 of its 3 ligands, and took 2 from other atoms.", "atoms_tried": 2, "largest_move_of_the_rest_Å": 1.41}]}, "the_modified_layer": {"about": "All in r²SCAN+rVV10, as means over each group. For the surface's own atoms, two numbers are the values before and after the modification. Bonds are judged by distance. A back bond joins two of the starting surface's atoms, other than H and terminal groups, and counts as broken once it's 25% longer or another atom has gone into it. ICOHP (more negative for a stronger covalent bond, and not a bond energy) and the bond order ICOBI come from our DFT code's own, still provisional projection, and compare only between bonds of the same elements. Bader's charges are left out where their basins are in doubt. Löwdin's depend on the projection, and show only trends.", "added_atoms": [{"atoms": "4 F, bonded to 1 Al", "height_over_those_Å": 1.58, "Bader_charge_e": -0.89, "Löwdin_charge_e": -0.54, "F–Al": {"length_Å": 1.675, "ICOHP_eV": -7.56, "ICOBI": 0.6}}], "lowest_and_highest_added_atom_over_the_starting_top_Å": [-0.96, -0.96], "mean_distance_to_the_nearest_like_added_atom_Å": {"F": 3.17}, "the_surface's_atoms": [{"atoms": "4 Al, bonded to 1 F of the added atoms", "rise_Å": -0.05, "Bader_charge_e": [2.51, 2.53], "change_of_Löwdin_charge_e": 0.13, "back_bonds_an_atom": {"before": 3.0, "kept": 3.0}, "kept_back_bonds": {"to": "N", "length_Å": [1.898, 1.884], "ICOHP_eV": [-5.41, -5.51], "ICOBI": [0.58, 0.585]}}], "broken_back_bonds_in_the_cell": 0}, "levels_eV": {"about": "The edges are the highest filled and lowest empty levels on the mesh, from the vacuum over the top face. The whole slab's are often states of its untreated back, so the upper half's take only levels with a third or more of their weight above about the starting slab's middle, and can jump by 1 eV or more as a level crosses that share. They are a thin slab's, which may be surface states, and aren't the bulk's ionisation energy or electron affinity.", "edges": {"r²SCAN+rVV10": {"before": {"whole_slab": [-5.29, -1.14], "upper_half": [-5.29, -1.14]}, "after": {"whole_slab": [-6.4, -2.49], "upper_half": [-6.4, -2.01]}}, "HSE06": {"before": {"whole_slab": [-5.93, -1.02], "upper_half": [-5.93, -1.02]}, "after": {"whole_slab": [-7.09, -2.43], "upper_half": [-7.09, -1.91]}}}, "rise_of_the_vacuum_level_over_the_held_atoms'_potential": {"r²SCAN+rVV10": 1.4, "RPBE": 1.36, "rev-vdW-DF2": 1.37, "HSE06": 1.45}}, "other_structures": {"others_that_r²SCAN+rVV10_relaxed_to_within_0.01_to_0.2_eV_a_cell": 3, "some_with_other_sites_or_bonds (which needn't be the next lowest)": [{"r²SCAN+rVV10_energy_above_this_one_eV_a_cell": 1.27, "added_atoms": "4 F bonded to 1 Al. Broken bonds of the surface's own: 2. New ones: 2."}]}, "structure": {"about": "Relaxed in r²SCAN+rVV10, in Cartesian Å, and without its 96 deepest atoms.", "cell": [[10.556, 0.0, 0.0], [-4.685, 8.773, 0.0], [0.0, 0.0, 34.0]], "added": ["F 3.23 3.90 15.08", "F 0.89 8.29 15.08", "F 0.44 2.41 15.08", "F -1.90 6.79 15.08"], "others": ["H 5.27 4.87 15.82", "H 7.61 0.49 15.82", "H 9.07 1.26 15.81", "H 6.72 5.65 15.81", "N 8.37 0.81 15.23", "N 6.02 5.20 15.23", "H 4.24 1.97 14.41", "H 1.48 0.50 14.41", "H 1.89 6.36 14.41", "H -0.86 4.89 14.41", "H 6.92 3.51 14.35", "H 4.58 7.90 14.35", "Al 8.03 1.44 13.57", "Al 5.69 5.82 13.57", "Al 0.61 8.76 13.50", "Al 2.95 4.37 13.50", "Al -2.14 7.29 13.50", "Al 0.20 2.91 13.50", "N 1.66 0.19 13.45", "N 4.40 1.65 13.45", "N -0.68 4.58 13.45", "N 2.05 6.04 13.45", "N 7.14 3.10 13.42", "N 4.80 7.49 13.42", "N -0.50 7.53 12.60", "N 1.84 3.14 12.60", "N 6.93 0.21 12.60", "N 4.58 4.60 12.60", "N -3.24 6.06 12.60", "N -0.89 1.67 12.60", "Al 0.39 5.87 12.60", "Al 2.73 1.48 12.60", "Al 5.48 2.95 12.59", "Al 8.20 4.40 12.59", "Al 3.13 7.33 12.59", "Al 10.54 0.01 12.59"]}, "run_times": ["r²SCAN+rVV10 relaxation of the starting surface in our DFT code, with other functionals' single points (144 atoms): 499 s on 16 vCPUs (AMD EPYC).", "r²SCAN+rVV10 relaxations of a gas in our DFT code, with other functionals' single points, 6 runs (2 to 4 atoms): 29 to 1,851 s each on 8 vCPUs (AMD EPYC).", "relaxations with the treatment undone, on the learned potential PET-MAD-S (1.6): 604 s on 16 vCPUs (AMD EPYC).", "HSE06 single points in our DFT code, from r²SCAN+rVV10's states, 2 runs (136 to 144 atoms): 369 to 878 s each on 32 vCPUs (Intel Xeon).", "basin hopping on the learned potentials PET-MAD-XS and PET-MAD-S (1.6), 2 runs (136 atoms): 1,914 to 2,848 s each on 16 vCPUs (AMD EPYC).", "r²SCAN+rVV10 relaxations of a coverage's candidates in our DFT code, with other functionals' single points (136 atoms): 3,245 s on 16 vCPUs (Intel Xeon).", "relaxations with a learned potential, and not DFT, 3 runs (136 atoms): 1 s each on one shared H100.", "r²SCAN+rVV10 relaxations of the surfaces that products leave behind, in our DFT code, with other functionals' single points (132 atoms): 370 s on 16 vCPUs (AMD EPYC)."]}